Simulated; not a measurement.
{"material": "amorphous SiO₂/largely crystalline HfO₂ with an oxide layer of 75% Ge and 25% Pm", "family": "dipole layers between amorphous silica and largely crystalline hafnia", "design": {"dopant": "Ge", "codopant": "Pm", "share": 25}, "added_cations_1e14_per_cm2": {"Ge": 5.44, "Pm": 1.81}, "method": "Learned potentials made this structure. NEP89 quenched the two films, and PET-MAD relaxed them, and then, with every mass set to 25 u, melted the middle of the stack at 5000 K, held it at 3200 K for 4.5 ps, cooled it to 1400 K in 9 ps and then to 100 K, and relaxed it. r²SCAN in our DFT code at 500 eV (PAW, Γ point, dipole correction) then relaxed it for up to 12 steps, towards 0.12 eV/Å. Atoms tagged 0 stayed where the potentials put them, and those tagged 2 moved as one body. The undoped stacks' and crystalline oxides' values were calculated beforehand in our DFT code, with the same PAW files. A threshold shift is the vacuum step of a blank, which is the same stack with a layer of HfO₂, less this stack's. The learned potential is poor for open 4f shells, so it melted La in place of Pm, and only the DFT relaxation tells the two apart. There Pm is trivalent, with its 4f electrons held in the core, so their levels are left out of the gap.", "check_against_measurements": "This method missed its check: for six elements, differences between mean shifts were 0.32 V off, where 0.25 was allowed and predicting no change gives 0.44. That supports a large change's direction, and not its size. The other quantities are unchecked. No measured shift was compared for Ge. No measured shift was compared for Pm.", "limits": "There is no silicon channel, gate metal or fixed charge, and the layer was put at the interface by hand. The potentials have no explicit long-range electrostatics. PET-MAD's energies favour large dipoles more than r²SCAN's do, so it probably exaggerates differences between layers. The slab's free faces can set its gap. The melt's height is fixed by an assumed volume for each oxide, which the added thickness mostly repeats.", "note": "This is one small glass. Its step scatters from glass to glass by 0.6 to 1.2 V, depending on the layer, so only the mean of many is a prediction. A state's shares are as our DFT code divides it among the atoms, and another division would give other shares.", "caution": "Some of these results are doubtful; see the notes after them.", "zero_of_the_shifts": "The blank only adds HfO₂ to HfO₂, which should shift nothing, yet its vacuum step lies 0.26 ± 0.05 V from that of the stack with no layer, for an unknown cause. So the zero of these shifts is unsure by about that much, and those from the blank were mostly more negative than the measured ones. This layer's mean shift is negative from the blank and positive from the stack with no layer, so the calculation doesn't show which way it moves a threshold.", "threshold_shift_of_all_cells_V": {"mean": -0.128, "standard_error": 0.075, "cells": 126, "mean_from_the_stack_with_no_layer": 0.147}, "r2SCAN": {"vacuum_step_hafnia_less_silica_eV": -1.697, "slab_gap_eV": 3.949, "highest_filled_state_shares": {"O": 0.94, "Si": 0.0, "Hf": 0.04, "Ge": 0.01, "Pm": 0.01}, "lowest_empty_state_shares": {"O": 0.59, "Si": 0.03, "Hf": 0.08, "Ge": 0.26, "Pm": 0.04}, "threshold_shift_V": 0.721, "largest_force_left_eV_per_angstrom": 0.116, "dopants": {"Ge": {"effective_coordination_number": 4.13, "oxygen_bond_angstrom": 1.77, "share_of_its_oxygens_on_Si": 0.2, "share_of_its_oxygens_on_Hf": 0.5}, "Pm": {"effective_coordination_number": 4.69, "oxygen_bond_angstrom": 2.353, "share_of_its_oxygens_on_Si": 0.3, "share_of_its_oxygens_on_Hf": 0.7}}, "Si_O_Si_bridges": 44, "oxygens_on_one_Si": 8, "O_O_bonds": 0}, "structure_from_the_learned_potentials": {"cell_angstrom": [10.5, 10.5, 29.0], "elements": "O O O O O O Si O Si Si Si O O O O O Si Si Si O O O O O O Si Si Si O O O Si O O O O Si O O O O Si O O O O Si Si O O Si Si O O Si O O O O O Si Si Si Si O O O Si O O O Si O O Hf O O Hf O Hf O O O Hf O Hf O O O O Hf O Hf Hf Hf Hf O O O O O O Hf O O O Hf O Hf O O O O Hf O O Hf Hf O O O Hf O O Hf O Hf O O O Hf Hf O O O Hf Hf O O O O Hf O O Ge Pm O O O O Ge O Ge Pm O O O O O Ge O O O O Ge Ge O", "tags": "10111001101101000101001001100010000101111001000010001111001111100101010121112212222122111221211121121122211112112222121221122112211122122111222111111111111111111111111", "positions_angstrom": [[7.954, 2.645, 9.721], [5.072, 6.774, 6.394], [4.854, 6.942, 9.74], [8.227, 4.233, 11.798], [3.644, 6.031, 14.069], [7.881, 7.636, 6.057], [1.552, 8.604, 6.4], [6.599, 8.004, 11.144], [4.075, 5.549, 9.736], [4.148, 9.952, 6.232], [8.661, 0.031, 11.59], [2.915, 5.768, 10.839], [2.979, 3.093, 6.302], [3.63, 2.526, 11.777], [3.766, 5.393, 8.124], [9.77, 1.144, 8.489], [4.413, 2.364, 6.533], [7.594, 7.908, 12.45], [8.202, 1.289, 8.893], [4.925, 4.338, 10.397], [1.189, 4.68, 7.884], [5.832, 3.13, 6.225], [1.987, 0.449, 11.95], [2.469, 7.542, 7.264], [9.342, 5.638, 5.336], [1.691, 6.757, 11.21], [3.545, 0.895, 11.726], [9.357, 4.074, 5.783], [6.7, 7.83, 8.249], [0.802, 9.751, 7.263], [0.937, 6.766, 9.776], [0.252, 5.694, 8.744], [4.373, 0.968, 5.685], [9.897, 6.681, 7.744], [2.63, 5.498, 5.801], [7.356, 5.909, 9.858], [3.447, 0.871, 8.686], [8.642, 1.588, 12.078], [0.849, 9.806, 9.758], [6.241, 2.444, 11.642], [1.892, 8.328, 11.605], [7.42, 2.819, 6.505], [1.883, 1.278, 8.503], [5.279, 4.216, 13.157], [0.444, 3.66, 5.695], [4.423, 2.023, 8.121], [1.805, 4.212, 6.427], [0.62, 0.262, 8.503], [7.802, 9.558, 12.555], [3.784, 10.035, 7.825], [9.432, 7.019, 6.204], [6.34, 7.835, 6.671], [4.517, 0.204, 12.779], [9.767, 5.009, 9.868], [6.423, 7.228, 9.733], [9.409, 10.099, 18.718], [8.34, 2.939, 5.097], [7.462, 1.465, 7.438], [8.807, 8.22, 20.19], [3.872, 0.491, 10.186], [4.964, 3.432, 11.759], [8.571, 5.523, 10.859], [2.205, 9.001, 15.84], [3.541, 6.37, 6.85], [8.438, 3.956, 7.181], [8.059, 0.073, 10.027], [2.795, 9.296, 5.527], [7.783, 2.752, 11.329], [5.598, 9.187, 6.107], [10.118, 9.893, 11.894], [0.24, 7.899, 5.66], [1.122, 9.739, 11.336], [7.708, 3.097, 21.885], [8.846, 6.62, 18.029], [2.303, 6.582, 19.764], [1.105, 1.315, 19.26], [7.707, 10.098, 21.886], [3.869, 1.343, 22.382], [0.91, 6.573, 18.231], [1.204, 6.592, 23.477], [7.751, 1.345, 23.842], [10.236, 6.594, 22.083], [10.235, 3.094, 22.085], [7.502, 3.096, 19.803], [2.498, 4.843, 23.853], [1.204, 3.092, 23.478], [1.111, 8.558, 19.761], [6.328, 1.351, 20.009], [8.846, 8.775, 16.519], [7.751, 4.845, 23.84], [6.458, 3.092, 23.472], [3.573, 8.283, 20.247], [9.121, 4.843, 22.37], [2.356, 3.178, 19.73], [7.544, 7.069, 16.164], [7.607, 10.033, 19.797], [0.058, 1.343, 23.898], [1.447, 2.044, 16.067], [8.853, 1.329, 20.269], [5.311, 1.342, 23.903], [6.314, 4.838, 19.832], [1.176, 9.235, 17.075], [1.204, 10.092, 23.478], [0.057, 4.844, 23.899], [2.457, 6.596, 21.896], [1.447, 3.903, 17.975], [4.968, 4.785, 18.252], [8.816, 5.004, 20.188], [5.055, 1.356, 18.396], [10.234, 10.092, 22.086], [4.05, 10.058, 18.459], [1.056, 4.844, 20.157], [4.982, 10.093, 22.09], [6.458, 6.592, 23.471], [2.498, 1.346, 23.854], [5.311, 8.342, 23.903], [4.864, 8.176, 17.931], [9.121, 1.343, 22.37], [9.862, 4.222, 16.509], [2.456, 3.097, 21.895], [7.708, 6.596, 21.885], [7.471, 6.632, 19.678], [6.924, 0.136, 17.902], [2.499, 8.345, 23.852], [3.87, 8.342, 22.38], [6.336, 8.42, 19.502], [10.281, 8.294, 18.221], [5.311, 4.842, 23.903], [7.75, 8.344, 23.84], [6.144, 8.487, 16.406], [2.501, 10.03, 19.8], [10.194, 4.952, 18.608], [0.057, 8.341, 23.9], [4.982, 3.092, 22.09], [1.124, 6.12, 12.624], [6.458, 10.091, 23.472], [9.122, 8.342, 22.37], [6.474, 3.049, 17.976], [3.52, 1.373, 20.231], [6.314, 6.421, 17.817], [4.982, 6.592, 22.088], [3.869, 4.842, 22.382], [2.456, 10.099, 21.896], [3.61, 4.826, 20.162], [8.168, 10.434, 16.602], [7.694, 3.206, 15.915], [8.726, 6.814, 11.902], [7.093, 7.663, 13.977], [3.354, 2.893, 14.459], [4.996, 4.498, 16.145], [4.25, 4.432, 14.577], [3.755, 6.484, 18.271], [9.918, 1.348, 18.691], [5.55, 9.759, 14.484], [3.643, 8.458, 16.298], [3.879, 3.021, 18.342], [2.57, 10.391, 14.994], [1.659, 4.954, 15.252], [9.264, 3.063, 18.706], [1.924, 6.323, 14.181], [9.306, 1.293, 16.926], [1.523, 7.897, 14.811], [7.653, 5.303, 15.438], [4.587, 1.197, 16.309], [1.006, 3.72, 16.273], [3.051, 1.526, 15.516], [7.362, 0.609, 15.214]]}, "structure_after_r2SCAN": {"cell_angstrom": [10.5, 10.5, 29.0], "elements": "O O O O O O Si O Si Si Si O O O O O Si Si Si O O O O O O Si Si Si O O O Si O O O O Si O O O O Si O O O O Si Si O O Si Si O O Si O O O O O Si Si Si Si O O O Si O O O Si O O Hf O O Hf O Hf O O O Hf O Hf O O O O Hf O Hf Hf Hf Hf O O O O O O Hf O O O Hf O Hf O O O O Hf O O Hf Hf O O O Hf O O Hf O Hf O O O Hf Hf O O O Hf Hf O O O O Hf O O Ge Pm O O O O Ge O Ge Pm O O O O O Ge O O O O Ge Ge O", "tags": "10111001101101000101001001100010000101111001000010001111001111100101010121112212222122111221211121121122211112112222121221122112211122122111222111111111111111111111111", "positions_angstrom": [[7.94, 2.647, 9.714], [5.072, 6.774, 6.394], [4.785, 7.027, 9.694], [8.194, 4.234, 11.78], [3.085, 5.942, 13.898], [7.881, 7.636, 6.057], [1.552, 8.604, 6.4], [6.529, 8.13, 11.027], [4.04, 5.618, 9.716], [4.148, 9.952, 6.232], [8.59, 0.024, 11.605], [2.908, 5.824, 10.859], [2.979, 3.093, 6.302], [3.504, 2.605, 11.386], [3.766, 5.393, 8.124], [9.77, 1.144, 8.489], [4.413, 2.364, 6.533], [7.41, 7.938, 12.38], [8.202, 1.289, 8.893], [4.958, 4.427, 10.288], [1.189, 4.68, 7.884], [5.832, 3.13, 6.225], [1.825, 0.579, 11.796], [2.469, 7.542, 7.264], [9.342, 5.638, 5.336], [1.645, 6.812, 11.115], [3.386, 0.999, 11.608], [9.357, 4.074, 5.783], [6.7, 7.83, 8.249], [0.802, 9.751, 7.263], [1.009, 6.817, 9.643], [0.252, 5.694, 8.744], [4.373, 0.968, 5.685], [9.897, 6.681, 7.744], [2.63, 5.498, 5.801], [7.281, 5.917, 9.88], [3.447, 0.871, 8.686], [8.519, 1.582, 12.103], [0.778, 9.762, 9.73], [6.161, 2.517, 11.618], [1.847, 8.37, 11.61], [7.42, 2.819, 6.505], [1.883, 1.278, 8.503], [4.893, 4.212, 13.015], [0.444, 3.66, 5.695], [4.423, 2.023, 8.121], [1.805, 4.212, 6.427], [0.62, 0.262, 8.503], [7.781, 9.517, 12.57], [3.784, 10.035, 7.825], [9.432, 7.019, 6.204], [6.34, 7.835, 6.671], [4.199, 0.435, 12.836], [9.752, 5.1, 9.901], [6.366, 7.243, 9.701], [8.767, 9.86, 18.284], [8.34, 2.939, 5.097], [7.462, 1.465, 7.438], [8.137, 7.925, 19.63], [3.844, 0.404, 10.171], [4.849, 3.464, 11.582], [8.513, 5.554, 10.872], [1.605, 8.838, 15.585], [3.541, 6.37, 6.85], [8.438, 3.956, 7.181], [8.032, 0.082, 10.029], [2.795, 9.296, 5.527], [7.718, 2.764, 11.31], [5.598, 9.187, 6.107], [10.059, 9.919, 11.895], [0.24, 7.899, 5.66], [1.041, 9.765, 11.306], [6.967, 2.818, 21.342], [8.132, 6.338, 17.55], [1.552, 6.3, 19.238], [0.369, 1.107, 18.743], [6.966, 9.819, 21.342], [3.128, 1.064, 21.839], [0.173, 6.31, 17.694], [0.462, 6.313, 22.934], [7.01, 1.066, 23.299], [9.494, 6.315, 21.54], [9.494, 2.815, 21.542], [6.765, 2.822, 19.283], [1.757, 4.564, 23.31], [0.463, 2.813, 22.934], [0.386, 8.185, 19.398], [5.6, 1.073, 19.525], [8.29, 8.523, 16.096], [7.01, 4.566, 23.297], [5.717, 2.813, 22.928], [2.873, 7.998, 19.647], [8.38, 4.564, 21.826], [1.618, 2.871, 19.202], [6.9, 6.801, 15.764], [6.903, 9.784, 19.275], [-0.684, 1.064, 23.355], [0.822, 1.801, 15.449], [8.141, 1.12, 19.732], [4.57, 1.063, 23.36], [5.589, 4.54, 19.405], [0.796, 9.113, 16.994], [0.463, 9.813, 22.935], [-0.684, 4.565, 23.356], [1.716, 6.317, 21.353], [0.722, 3.604, 17.444], [4.218, 4.521, 17.83], [8.102, 4.702, 19.65], [4.342, 1.102, 17.908], [9.493, 9.814, 21.543], [3.423, 9.789, 17.983], [0.307, 4.554, 19.61], [4.241, 9.814, 21.547], [5.717, 6.313, 22.928], [1.757, 1.067, 23.311], [4.57, 8.063, 23.36], [4.172, 7.87, 17.582], [8.38, 1.064, 21.827], [9.188, 3.936, 15.929], [1.715, 2.818, 21.351], [6.968, 6.318, 21.341], [6.742, 6.321, 19.193], [6.328, -0.053, 17.427], [1.758, 8.066, 23.308], [3.129, 8.063, 21.837], [5.659, 8.157, 19.086], [9.538, 8.005, 17.877], [4.57, 4.564, 23.359], [7.009, 8.065, 23.296], [5.576, 8.27, 16.163], [1.742, 9.733, 19.154], [9.477, 4.668, 18.06], [-0.684, 8.063, 23.356], [4.241, 2.814, 21.547], [0.789, 6.14, 12.328], [5.717, 9.813, 22.929], [8.381, 8.064, 21.826], [5.749, 2.775, 17.482], [2.759, 1.057, 19.692], [5.568, 6.146, 17.44], [4.241, 6.313, 21.545], [3.128, 4.563, 21.838], [1.715, 9.82, 21.352], [2.869, 4.553, 19.647], [7.535, 10.145, 16.104], [7.099, 2.876, 15.587], [8.567, 6.835, 11.929], [6.635, 7.588, 13.761], [2.781, 2.733, 13.946], [4.22, 4.235, 15.833], [3.636, 4.276, 14.233], [2.987, 6.204, 17.746], [9.199, 1.107, 18.156], [4.79, 9.498, 14.378], [3.101, 8.284, 15.831], [3.154, 2.73, 17.869], [1.889, 10.121, 14.572], [1.013, 4.691, 14.754], [8.458, 2.799, 18.067], [1.358, 6.203, 13.983], [8.711, 0.98, 16.376], [0.788, 7.664, 14.751], [6.874, 4.994, 15.175], [3.893, 0.902, 15.826], [0.336, 3.44, 15.731], [2.439, 1.305, 14.915], [6.626, 0.354, 14.812]]}, "notes_on_the_results": {"known_limit": "Where our DFT code holds a lanthanide's 4f shell in the core, it uses pslibrary's PAW files with an added f projector. That projector was set by agreement with VASP, so a repeat in VASP isn't wholly independent. "}, "run_times": ["melt and quench of 2 cells with the learned potential PET-MAD, 64 runs (167 atoms): 2,065 to 4,726 s each on 4 vCPUs (AMD EPYC, Intel Xeon).", "r²SCAN relaxation in our DFT code, 127 runs (167 atoms): 105 to 1,175 s each on 16 vCPUs (AMD EPYC, Intel Xeon).", "HSE06 single point in our DFT code, 4 runs (167 atoms): 451 to 855 s each on 16 vCPUs (AMD EPYC)."]}